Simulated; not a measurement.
{"formula": "CuIn3As2Se2", "space_group": "P-4m2", "property": "surface energy and work function", "of": {"face": "(1 0 0)", "terminations": ["CuInAsSe, with In2AsSe at 2.11 Å beneath it as cut", "In2AsSe, with CuInAsSe at 2.11 Å beneath it as cut"]}, "method": {"name": "r²SCAN+rVV10 on a slab", "program": "dft", "known_error": "In our r²SCAN tests, work functions were 0.2 eV too low on average and up to 0.7 (37 faces of 16 crystals), and five elements' mean surface energies within 21% of measurement; compounds' are untested."}, "notes": ["The surface stress is rough: in our test on one face of a metal, it went from 0.8 to 1.9 N/m with the mesh and the thickness.", "The cut breaks 4.0 In–As (2.61 to 2.62 Å), 2.0 Cu–Se (2.43 Å) and 2.0 In–Se (2.63 Å) bonds per nm², for the two new faces together.", "The slab's two sides differ, so its energy and stress are their means, and any pair of numbers is in the order of the terminations.", "The slab is bare and stoichiometric. A learned potential (PET-OMat) chose its cut and starting positions, from which r²SCAN+rVV10 relaxed it, with its middle held. A reconstruction may have been missed, and no other thickness was tried.", "The remaining notes are on the crystal's structure and ground state.", "r²SCAN+rVV10 puts Cu's and Ag's filled d levels too high, so such a compound's gap is typically 0.6 to 1.1 eV too narrow, and can close."], "values": {"mean_surface_energy_J_per_m2": 0.67, "work_function_eV": [4.87, 3.97], "mean_tensile_surface_stress_averaged_over_directions_N_per_m": 0.4, "outer_atoms_move_out_from_slab_middle_A": [{"Cu": -0.62, "In": -0.41, "As": 0.34, "Se": 0.02}, {"In": -0.52, "As": 0.31, "Se": 0.25}]}, "structure": {"cell": {"a": 4.224, "c": 11.731}, "sites": [["Cu", "1a", 0, 0, 0], ["In", "1d", 0, 0, 0.5], ["In", "2f", 0.5, 0.5, 0.2365], ["As", "2g", 0, 0.5, 0.3678], ["Se", "2g", 0, 0.5, 0.8974]], "relaxed_in": "r²SCAN+rVV10", "starting_structure": "a calculated one from the Materials Project", "slab": {"atoms": 24, "thickness_A": 12.7, "surface_cell": {"a": 4.22, "b": 11.73, "gamma": 90.0}}}, "ground_state": {"method": "r²SCAN+rVV10", "program": "dft", "energy_above_hull_meV_per_atom": 8, "magnetic_order": "none"}, "run_times": {"this_property": ["The learned potential PET-OMat, first guess at the structure, which DFT may not use (8 atoms): 9 s on 4 vCPUs (AMD EPYC).", "The learned potential PET-OMat, screening and relaxations of candidate slabs, 3 runs (at most 112 atoms): from 39 s (1 face) to 5.8 min (14 faces) on 16 vCPUs, summing to 7.5 min.", "r²SCAN+rVV10 relaxation in a fixed cell (16 atoms, 49 k-points, cell with vacuum, 4 steps): 37 s on 4 vCPUs (Intel Xeon 6975P-C).", "r²SCAN+rVV10 relaxation in a fixed cell (24 atoms, 36 k-points, cell with vacuum, 6 steps): 2.1 min on 16 vCPUs (AMD EPYC).", "r²SCAN+rVV10 single point, 3 runs: from 51 s (8 atoms, 1,040 k-points) to 2.7 min (16 atoms, 600 k-points) on 4 vCPUs, summing to 5.6 min.", "r²SCAN+rVV10 single point (24 atoms, 65 k-points, cell with vacuum): 70 s on 16 vCPUs (AMD EPYC).", "r²SCAN+rVV10 single point with band energies (16 atoms, 100 k-points, bands at 17 k-points, cell with vacuum): 63 s on 4 vCPUs (AMD EPYC).", "r²SCAN+rVV10 relaxation in a fixed cell, 2 runs (24 atoms, 27 k-points, cell with vacuum, 5 steps): 64 to 69 s each on 16 vCPUs (AMD EPYC).", "r²SCAN+rVV10 single point, 3 runs: from 31 s (8 atoms, 1,105 k-points) to 68 s (24 atoms, 65 k-points, cell with vacuum) on 16 vCPUs (AMD EPYC), summing to 2.7 min.", "Together these used 4.7 vCPU-hours.", "These runs were for 4 cuts of its faces together."]}}